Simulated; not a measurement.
{"formula": "Ca4Ti4GeSi3O20", "space_group": "P1", "property": "second-order optical susceptibility", "method": {"name": "r²SCAN perturbation theory to third order, for the electrons at low frequency with the ions held", "program": "The DFT code, with our own scripts for the figures over directions", "known_error": "In our tests on 17 crystals with gaps over 1.5 eV in r²SCAN, a main entry was typically 15% from the one measured with infrared light and at worst 3 times it, in NaNO₂, and small entries were far rougher."}, "notes": ["The response has local fields but no excitons, and keeps r²SCAN's own gap, which is about 3.4 eV on its k-mesh, though a mesh can miss the band edges.", "d is half of χ⁽²⁾, in Voigt's notation with x along a and z along c. Symmetry, and Kleinman's at low frequency, gives the entries that aren't listed, and all change sign in the inverted crystal.", "A powder's d is Kurtz and Perry's root mean square over orientations, which ignores phase matching. The largest d is a size, without its sign.", "Miller's ratio is the powder's d over the cube of the mean linear susceptibility.", "The remaining notes are on the crystal's structure and ground state.", "The crystal's structure is within 0.1 Å of space group P2.", "In a wide-gap oxide of Ti, V, Nb, Ta, Mo or W, the gap in r²SCAN is typically 0 to 15% below the measured edge of absorption, by our tests."], "values": {"powder_d_pm_per_V": 1.66, "largest_d_with_pump_and_harmonic_polarised_alike_pm_per_V": 3.44, "light_polarised_for_that_d": "at θ = 86° from z and φ = 111° from x", "d_pm_per_V": {"d22": 2.87, "d12": -0.89, "d11": -0.68, "d16": 0.62, "d32": 0.41, "d23": 0.37, "d14": 0.27, "d31": 0.22, "d13": -0.13, "d33": 0.12}, "refractive_indices_for_light_polarised": {"at θ = 90° from z and φ = −161° from x": 1.964, "along c": 1.972, "at θ = 90° from z and φ = −71° from x": 2.168}, "miller_ratio_pm_per_V": 0.053}, "structure": {"cell": {"a": 6.599, "b": 7.066, "c": 8.742, "alpha": 90.02, "beta": 89.99, "gamma": 113.81}, "sites": [["Ca", "1a", 0, 0, 0], ["Ca", "1a", -0.0002, 0.5005, 0.6539], ["Ca", "1a", 0.5004, 0.9967, 0.4959], ["Ca", "1a", 0.5003, 0.497, 0.1569], ["Ti", "1a", -0.0013, 0.2523, 0.3237], ["Ti", "1a", 0.0009, 0.7489, 0.3231], ["Ti", "1a", 0.4978, 0.7426, 0.8293], ["Ti", "1a", 0.5023, 0.246, 0.8262], ["Ge", "1a", 0.0004, 0.9999, 0.6447], ["Si", "1a", 0.0001, 0.4996, 0.0062], ["Si", "1a", 0.4997, 0.4988, 0.508], ["Si", "1a", 0.4998, 0.9988, 0.1447], ["O", "1a", -0.0003, 0.4995, 0.3937], ["O", "1a", -0.0003, 0.9994, 0.2588], ["O", "1a", 0.0999, 0.3663, 0.113], ["O", "1a", 0.1097, 0.8569, 0.5345], ["O", "1a", 0.1848, 0.6587, 0.8908], ["O", "1a", 0.1896, 0.1731, 0.7719], ["O", "1a", 0.3129, 0.3405, 0.3923], ["O", "1a", 0.3143, 0.8393, 0.2599], ["O", "1a", 0.3997, 0.1322, 0.0392], ["O", "1a", 0.4007, 0.6324, 0.6149], ["O", "1a", 0.4995, 0.4993, 0.8994], ["O", "1a", 0.4998, 0.9994, 0.7568], ["O", "1a", 0.5988, 0.365, 0.6143], ["O", "1a", 0.6004, 0.8656, 0.0396], ["O", "1a", 0.6849, 0.1588, 0.26], ["O", "1a", 0.6863, 0.6581, 0.3927], ["O", "1a", 0.8111, 0.8263, 0.7714], ["O", "1a", 0.815, 0.3409, 0.8907], ["O", "1a", 0.8907, 0.1426, 0.5347], ["O", "1a", 0.8998, 0.6325, 0.1131]], "relaxed_in": "r²SCAN", "starting_structure": "a calculated one from the Materials Project"}, "ground_state": {"method": "r²SCAN", "program": "dft", "energy_above_hull_meV_per_atom": 1, "magnetic_order": "none"}, "run_times": {"this_property": ["r²SCAN DFPT Raman tensors and χ⁽²⁾ with their ground state (32 atoms, 18 k-points, 80-point k-mesh for the density and further k-points of its own for the field's response): 18 min on 16 vCPUs (AMD EPYC)."]}}